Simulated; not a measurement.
{"formula": "Sc2O3", "space_group": "Ia-3", "property": "a dopant's or impurity's charge states, levels and formation energy", "of": {"defect": "interstitial Zn"}, "series": ["Guests between the atoms in Sc2O3 (Ia-3)", "Zn between the atoms in different crystals"], "results": {"r²SCAN": {"method": {"name": "r²SCAN supercell at one k-point, searched from several starting structures in PBEsol, corrected for its size, and set against HSE06's band edges, with the energies of the states that are stable or nearly so from a larger supercell of 160 atoms", "program": "VASP 6.6.1 for the supercells and the alignment of the band edges, and our DFT code for the host's permittivities, gap in HSE06 and competing phases, with our own scripts for the search, the relaxations and the size correction", "known_error": "As it's run here, against 10 measured levels of interstitials (all in Si or Ge), this method was 0.08 eV off on average, or 7% of the gap (18% at worst), where guessing mid-gap is 27% off. Any that it didn't find in the gap (2) count as at its edge. That passed our mark. The tests of the method as it's run here weren't blind: the calculation, and our rules for which values count, were refined after results on those cases had been seen, though nothing was fitted to them. Formation energies were checked only for 8 interstitial 3d metals in Si, and were 0.43 eV (16%) from measured ones on average, and mostly too low.", "formation_energies": "They are VASP's, all lowered by 0.13 eV, which is our DFT code's difference from it on single points at a charge of +2, each with its own elements. That is because VASP's PAW files here are lighter."}, "values": {"host_band_gap_in_HSE06_eV": 5.69, "stable_charges": [2, 0, -2], "further_charges_may_be_stable": true, "transition_levels": [{"charges": "+2/0", "above_valence_band_eV": 4.38, "below_conduction_band_eV": 1.31}, {"charges": "0/-2", "above_valence_band_eV": 5.18, "below_conduction_band_eV": 0.51}], "formation_energy_with_fermi_level_at_valence_band_top_eV": {"+2": -3.37, "+1": 1.27, "0": 5.4, "-1": 10.65, "-2": 15.77}, "formation_energy_with_fermi_level_in_mid_gap_eV": 2.33, "growth_for_these_energies": {"favours_the_defect": "most", "chemical_potentials_from_elements_at_0_K_eV": {"Zn": 0.0}, "in_equilibrium_with": ["elemental Zn"]}, "capture_of_a_carrier": {"charge_before": 0, "captures": "hole", "zero_phonon_line_eV": 4.12, "relaxation_energy_eV": 1.04, "mean_phonon_energy_meV": 67, "huang_rhys_factor": 15.6, "classical_barrier_to_nonradiative_capture_eV": 2.29, "emission_peak_if_radiative_eV": 3.09, "emission_width_at_300_K_eV": 0.67}}, "bader_charges": {"method": "Bader's partition of r²SCAN's density in our DFT code, on VASP's structures and spins, in units of e. They are usually much smaller than formal charges.", "by_the_cell's_charge": {"+2": {"guest": 1.24, "nearest_neighbours": [{"element": "Sc", "count": 1, "mean_charge": 2.06, "in_the_perfect_crystal": 2.1}, {"element": "O", "count": 6, "mean_charge": -1.38, "in_the_perfect_crystal": -1.4}]}, "0": {"guest": 0.36, "nearest_neighbours": [{"element": "Sc", "count": 3, "mean_charge": 1.98, "in_the_perfect_crystal": 2.09}, {"element": "O", "count": 3, "mean_charge": -1.38, "in_the_perfect_crystal": -1.4}]}, "−2": {"guest": -0.42, "nearest_neighbours": [{"element": "O", "count": 2, "mean_charge": -1.35, "in_the_perfect_crystal": -1.4}]}}}, "second_code": {"method": "Our DFT code repeated the stable states in r²SCAN as single points on VASP's structures and spins, with its own PAW files and its own energies of the elements. It then searched each for a lower electronic state, with the spin free and the atoms held. The structures, the band edges, any change in a larger supercell and any hydrogen-like estimate are taken from the first calculation, so those aren't checked.", "levels_above_valence_band": {"(+2/0)": {"VASP_eV": 4.38, "dft_eV": 4.38, "difference_as_percent_of_the_gap": -0.1}, "(0/−2)": {"VASP_eV": 5.18, "dft_eV": 5.15, "difference_as_percent_of_the_gap": -0.7}}, "formation_energy_from_the_elements_in_mid_gap": {"VASP_eV": 2.45, "dft_eV": 2.33, "difference_as_percent": -5.1}, "search_by_charge": {"+2": "It found no state more than 0.05 eV lower.", "0": "It found no state more than 0.05 eV lower.", "−2": "It found no state more than 0.05 eV lower."}}, "g0w0": {"method": "Our DFT code ran G₀W₀ from r²SCAN, without spin–orbit coupling, on the host's own cell, with a k-mesh of 2×2×2, and on the defect's closed shells, with the supercell's 80 sites and one k-point. A closed shell's quasiparticle gives the level with the atoms held, and our own code corrects that for the cell's size, taking its charge as a point. VASP's energy of the relaxation that follows is added where an electron leaves, and subtracted where one arrives. A level that takes several electrons at once is the mean of its steps. These levels weren't converged in the cell's size or checked against measurements, and a d or f level can depend strongly on the functional from which G₀W₀ starts.", "host's_gap_eV": 6.34, "levels": {"(+2/0)": {"r²SCAN's_level_as_percent_of_HSE06's_gap": 77, "G₀W₀'s_level_above_its_valence_band_eV": 4.9, "as_percent_of_its_gap": 77, "steps": [{"from_charge": 2, "to_charge": 1, "G₀W₀'s_level_with_the_atoms_held_eV": 5.84, "r²SCAN's_relaxation_energy_eV": 0.6, "change_in_a_larger_supercell_eV": 0.09}, {"from_charge": 0, "to_charge": 1, "G₀W₀'s_level_with_the_atoms_held_eV": 3.44, "r²SCAN's_relaxation_energy_eV": 1.04, "change_in_a_larger_supercell_eV": -0.01}]}, "(0/−2)": {"r²SCAN's_level_as_percent_of_HSE06's_gap": 91, "no_value_in_G₀W₀": "Some of the charge went to a band."}}}}, "HSE06": {"method": {"name": "HSE06 supercell at one k-point, with the atoms relaxed from where r²SCAN left them after a search in PBEsol, and corrected for its size, with r²SCAN's changes of energy in a larger supercell of 160 atoms", "program": "Our DFT code, after the semilocal runs in VASP 6.6.1, with our own scripts for the search, the relaxations and the size correction", "known_error": "As it's run here, against 9 measured levels of interstitials (all in Si or Ge), this method was 0.13 eV off on average, or 12% of the gap (28% at worst), where guessing mid-gap is 26% off. Any that it didn't find in the gap (2) count as at its edge. That missed our pass mark, since it lacked over a fifth of the levels. It gave no value for 1 more. The tests of the method as it's run here weren't blind: the calculation, and our rules for which values count, were refined after results on those cases had been seen, though nothing was fitted to them."}, "values": {"host_band_gap_eV": 5.71, "stable_charges": [2, 0, -2], "further_charges_may_be_stable": true, "transition_levels": [{"charges": "+2/0", "above_valence_band_eV": 4.56, "below_conduction_band_eV": 1.15}, {"charges": "0/-2", "above_valence_band_eV": 5.34, "below_conduction_band_eV": 0.38}]}}, "DD-RSH-CAM": {"method": {"name": "DD-RSH-CAM supercell at one k-point, with the atoms relaxed from where r²SCAN left them after a search in PBEsol, and corrected for its size, with r²SCAN's changes of energy in a larger supercell of 160 atoms", "program": "Our DFT code, after the semilocal runs in VASP 6.6.1, with our own scripts for the search, the relaxations and the size correction", "known_error": "As it's run here, against 9 measured levels of interstitials (all in Si or Ge), this method was 0.23 eV off on average, or 20% of the gap (54% at worst), and mostly too high, where guessing mid-gap is 26% off. Any that it didn't find in the gap (2) count as at its edge. That missed our pass mark, since it lacked over a fifth of the levels. It gave no value for 1 more. The tests of the method as it's run here weren't blind: the calculation, and our rules for which values count, were refined after results on those cases had been seen, though nothing was fitted to them."}, "values": {"host_band_gap_eV": 7.28, "stable_charges": [2, 0, -1, -2], "transition_levels": [{"charges": "+2/0", "above_valence_band_eV": 5.59, "below_conduction_band_eV": 1.68}, {"charges": "0/-1", "above_valence_band_eV": 6.31, "below_conduction_band_eV": 0.97}, {"charges": "-1/-2", "above_valence_band_eV": 6.36, "below_conduction_band_eV": 0.91}]}}}, "agreement": "The functionals r²SCAN, HSE06 and DD-RSH-CAM agree that this defect can turn positive (a donor level) or negative (an acceptor level), but not on its charges: in r²SCAN and HSE06 it is stable at a charge of +2, 0 and −2; in DD-RSH-CAM at +2, 0, −1 and −2. A level counts here however deep it is, and needn't dope the crystal. Further charges may be stable in r²SCAN and HSE06. Of the levels that can be compared, (+2/0) differs most: r²SCAN, HSE06 and DD-RSH-CAM put it 77%, 80% and 77% of the way up their gaps, and differ by 3% of the gap. These results aren't independent: the hybrids start from r²SCAN's structures and spins, or from each other's, and try no other charge, and r²SCAN takes HSE06's band edges.", "formation_energy_from_the_elements_in_mid_gap": {"about": "The guest comes from its element at 0 K, and any atom that it replaces returns to its own, so no compound limits their chemical potentials. The Fermi level is in the middle of HSE06's gap, and each method has its own lowest charge there. The elements have r²SCAN's structures and magnetic orders in each method, but for weak moments and moves worth under 0.05 eV, and any change that r²SCAN found in a larger supercell is added in each. Unless it's noted otherwise, the r²SCAN and rev-vdW-DF2 values are VASP's, shifted by our DFT code's difference from it on single points in r²SCAN. The HSE06 value comes from the same code and supercells as its levels, with no dispersion forces. The rev-vdW-DF2 value comes from single points in VASP on r²SCAN's structures and spins, at each charge within 0.5 eV of the lowest in r²SCAN. HSE06's and rev-vdW-DF2's formation energies haven't been checked against measurements.", "r²SCAN": {"program": "VASP, shifted towards our DFT code", "charge": 2, "energy_eV": 2.33}, "HSE06": {"program": "our DFT code", "charge": 2, "energy_eV": 2.32, "by_charge_with_fermi_level_at_valence_band_top_eV": {"+2": -3.39, "0": 5.74, "−2": 16.41}}, "rev-vdW-DF2": {"program": "VASP, shifted towards our DFT code", "charge": 2, "energy_eV": 2.56}, "agreement": {"on_the_sign": "they agree", "spread_eV": 0.24, "spread_as_percent_of_the_mean_size": 10}}, "explaining_quantities": {"about": "These are for the first supercell, and the charges that came out stable, except those whose energy is only an estimate. Each functional relaxes from the last one's structure, and stops once it's predicted to gain under 8 meV more (16 in r²SCAN, after its first step), so distances may be a few hundredths of an Å off its own minimum, or still the last one's. One k-point can split bonds that should be equal, by as much as 6% for a soft centre in a narrow gap, and so a splitting of that size doesn't show a real distortion. A guest's move off its site may be false too. Orbitals are Kohn–Sham ones at the supercell's one k-point, which misses the band edges, and count from that functional's own valence-band top with no correction for the cell's charge, so they aren't transition levels. The nearest atoms needn't all be bonded.", "host_band_edges_on_r²SCAN's_structure_with_the_mean_potentials_aligned": {"r²SCAN": {"valence_band_top_eV": 0.0, "conduction_band_bottom_eV": 4.45}, "HSE06": {"valence_band_top_eV": -0.68, "conduction_band_bottom_eV": 5.02}}, "host_static_permittivity_in_r²SCAN_principal_values": [15.6, 15.6, 15.6], "r²SCAN": {"moments_and_shares": "within VASP's atomic spheres", "by_charge": {"+2": {"nearest_atoms_Å": {"O": [2.08, 2.08, 2.08, 2.18, 2.19, 2.19], "Sc": [2.52, 2.56, 2.56, 2.57]}, "largest_move_of_a_host_atom_Å": 0.41, "the_cell's_moment_μB": 0, "highest_filled_orbital": {"eV": -0.15, "percent_on_the_guest": 0}, "lowest_empty_orbital": {"eV": 4.46, "percent_on_the_guest": 2}}, "0": {"nearest_atoms_Å": {"O": [2.03, 2.03, 2.04], "Sc": [2.45, 2.45, 2.45, 2.49]}, "largest_move_of_a_host_atom_Å": 0.55, "the_cell's_moment_μB": 0, "highest_filled_orbital": {"eV": 3.03, "percent_on_the_guest": 29}, "lowest_empty_orbital": {"eV": 4.51, "percent_on_the_guest": 2}}, "-2": {"nearest_atoms_Å": {"O": [1.93, 1.96], "Sc": [2.39, 2.42]}, "largest_move_of_a_host_atom_Å": 0.83, "the_cell's_moment_μB": 0, "highest_filled_orbital": {"eV": 3.77, "percent_on_the_guest": 16}, "lowest_empty_orbital": {"eV": 4.78, "percent_on_the_guest": 0}}}}, "HSE06": {"moments_and_shares": "Hirshfeld's and Voronoi's, in our DFT code", "by_charge": {"+2": {"nearest_atoms_Å": {"O": [2.08, 2.08, 2.08, 2.19, 2.19, 2.19], "Sc": [2.53, 2.57, 2.57, 2.57]}, "largest_move_of_a_host_atom_Å": 0.41, "the_cell's_moment_μB": 0, "highest_filled_orbital": {"eV": -0.16, "percent_on_the_guest": 0}, "lowest_empty_orbital": {"eV": 5.73, "percent_on_the_guest": 2}}, "0": {"nearest_atoms_Å": {"O": [2.03, 2.03, 2.03], "Sc": [2.47, 2.47, 2.47, 2.47]}, "largest_move_of_a_host_atom_Å": 0.55, "the_cell's_moment_μB": 0, "highest_filled_orbital": {"eV": 3.55, "percent_on_the_guest": 31}, "lowest_empty_orbital": {"eV": 5.76, "percent_on_the_guest": 2}}, "-2": {"nearest_atoms_Å": {"O": [1.93, 1.96], "Sc": [2.41, 2.43]}, "largest_move_of_a_host_atom_Å": 0.83, "the_cell's_moment_μB": 0, "highest_filled_orbital": {"eV": 4.42, "percent_on_the_guest": 22}, "lowest_empty_orbital": {"eV": 6.03, "percent_on_the_guest": 1}}}}, "DD-RSH-CAM": {"moments_and_shares": "Hirshfeld's and Voronoi's, in our DFT code", "by_charge": {"+2": {"nearest_atoms_Å": {"O": [2.07, 2.07, 2.07, 2.18, 2.18, 2.18], "Sc": [2.52, 2.56, 2.56, 2.57]}, "largest_move_of_a_host_atom_Å": 0.4, "the_cell's_moment_μB": 0, "highest_filled_orbital": {"eV": -0.17, "percent_on_the_guest": 0}, "lowest_empty_orbital": {"eV": 7.2, "percent_on_the_guest": 2}}, "0": {"nearest_atoms_Å": {"O": [2.03, 2.03, 2.03], "Sc": [2.46, 2.47, 2.47, 2.47]}, "largest_move_of_a_host_atom_Å": 0.54, "the_cell's_moment_μB": 0, "highest_filled_orbital": {"eV": 4.16, "percent_on_the_guest": 33}, "lowest_empty_orbital": {"eV": 7.21, "percent_on_the_guest": 2}}, "-1": {"nearest_atoms_Å": {"O": [1.91, 1.95], "Sc": [2.44, 2.46]}, "largest_move_of_a_host_atom_Å": 0.79, "the_cell's_moment_μB": 1, "moment_on_the_guest_μB": 0.21, "highest_filled_orbital": {"eV": 5.09, "percent_on_the_guest": 25}, "lowest_empty_orbital": {"eV": 7.02, "percent_on_the_guest": 18}}, "-2": {"nearest_atoms_Å": {"O": [1.93, 1.96], "Sc": [2.43, 2.43]}, "largest_move_of_a_host_atom_Å": 0.83, "the_cell's_moment_μB": 0, "highest_filled_orbital": {"eV": 5.08, "percent_on_the_guest": 24}, "lowest_empty_orbital": {"eV": 7.55, "percent_on_the_guest": 1}}}}}, "structure": {"host": {"relaxed_in": "r²SCAN", "relaxed_by": "our DFT code", "cell": {"a": 9.834}, "sites": [["Sc", "8a", 0, 0, 0], ["Sc", "24d", 0.2859, 0, 0.25], ["O", "48e", 0.0955, 0.1415, 0.6312]], "starting_structure": "a measured one from the Crystallography Open Database"}, "defect_in_r²SCAN": {"supercell_vectors_Å": [[0.0, 0.0, -9.834], [0.0, 9.834, 0.0], [9.834, 0.0, 0.0]], "the_16_nearest_atoms_from_the_guest_by_charge_Å": {"+2": [["O", -2.07, 0.11, 0.05], ["O", 0.11, 0.05, -2.07], ["O", 0.05, -2.07, 0.11], ["O", 2.17, 0.07, -0.24], ["O", -0.24, 2.17, 0.07], ["O", 0.07, -0.24, 2.17], ["Sc", -1.46, -1.46, -1.46], ["Sc", 1.36, 1.71, -1.34], ["Sc", 1.71, -1.34, 1.36], ["Sc", -1.35, 1.36, 1.71], ["O", 0.13, 2.42, 2.77], ["O", 2.77, 0.13, 2.42], ["O", 2.42, 2.77, 0.13], ["O", -0.27, -2.67, -2.56], ["O", -2.56, -0.27, -2.67], ["O", -2.67, -2.56, -0.27]], "0": [["O", -2.02, 0.17, 0.07], ["O", 0.18, 0.06, -2.03], ["O", 0.08, -2.03, 0.17], ["Sc", 1.36, 1.75, -1.03], ["Sc", -1.02, 1.35, 1.77], ["Sc", 1.77, -1.03, 1.36], ["Sc", -1.43, -1.45, -1.44], ["O", -0.29, 2.61, 0.22], ["O", 0.22, -0.3, 2.62], ["O", 2.62, 0.21, -0.29], ["O", -2.47, -0.17, -2.61], ["O", -2.61, -2.48, -0.17], ["O", -0.16, -2.62, -2.47], ["Sc", -3.2, -1.12, 1.35], ["Sc", -1.11, 1.35, -3.21], ["Sc", 1.36, -3.21, -1.11]], "-2": [["O", 0.93, -0.13, 1.69], ["O", 0.73, -1.66, -0.74], ["Sc", -1.01, 2.13, 0.39], ["Sc", 2.36, -0.54, 0.18], ["Sc", -0.84, -0.39, -2.27], ["O", -2.01, 1.2, -1.11], ["Sc", -0.8, -0.53, 2.63], ["Sc", -2.8, -0.44, 0.18], ["O", -2.24, 0.86, 1.76], ["Sc", -0.79, -2.93, -0.14], ["O", -1.78, -2.03, 1.43], ["O", -2.2, -1.78, -1.37], ["O", 2.89, 0.76, -1.42], ["O", 0.04, 3.18, -1.0], ["Sc", 1.52, 2.15, -2.08], ["O", 0.58, 0.78, -3.29]]}}}, "notes": {"on all the methods": ["Charges from +2 to −2 were calculated, in a supercell of 80 atoms whose images lie 9.8 Å apart. There, at one mean-value k-point, away from Γ, VASP relaxed 84 defect structures with PBEsol, and then, with r²SCAN, the best at each charge that the defect held. A relaxation stops, often at its first step in the second functional, once it is predicted to gain under 4 meV more in the first or 8 meV in the second (16 after its first step), and that gain is counted. One that runs out of steps may have up to 50 meV left. The size correction (after Kumagai and Oba) uses a static permittivity of 15.6. Of the structures in PBEsol, 60 began from random places, at charges of +2, +1, 0, −1 and −2, and one of these came to no usable end. Where PBEsol left other forms near the best there, the lowest few were relaxed in r²SCAN too. Last, ten in PBEsol began from the best structure of a nearby charge. That stage found no clearly lower state that is counted.", "Only its likeliest places and some random ones were calculated, so a lower one may have been missed.", "A guest that takes a host atom's site, and leaves that atom between the others, can count as this defect too, but the search often misses such forms. The values aren't compared with those of the two as separate defects, which may cost less.", "Only the nearest neighbours are listed, so longer bonds may be left out.", "Every value leaves out spin–orbit coupling, which in r²SCAN hardly changes the host's gap.", "The host was relaxed with its symmetry kept. On a coarser k-mesh that both codes took, VASP's gap with the supercell's PAW files differs from our DFT code's in HSE06 by −0.010 eV (−0.2%), and in DD-RSH-CAM by +0.015 eV (+0.2%).", "DD-RSH-CAM's share of exact exchange comes from the electronic permittivity in r²SCAN, and wasn't made self-consistent. Fitted to the screening in the random-phase approximation on r²SCAN's bands, its inverse range is 1.45 Å⁻¹.", "The search can still miss a lower structure. In 91 settled defects of a random sample, twelve further random starting structures at each charge that they held lowered the least energy at some Fermi level by over 0.1 eV in 11, in r²SCAN's first supercell. The median of those falls was 0.4 eV (17% of the gap), and the largest 1.9 eV. Counting unstable charges too, 27 of 424 states fell by over 0.1 eV. This record's values include no such further random structures.", "To scale any error here, 0.1 eV is 1.8% of this crystal's gap in HSE06. The tests and other runs of ours that the methods' notes cite mostly used earlier builds of the programs."], "on r²SCAN": ["Aligned by the mean electrostatic potential, HSE06's valence-band top lies 0.68 eV below r²SCAN's, and its conduction-band bottom 0.57 eV above r²SCAN's, whose gap is 4.45 eV with the supercell's settings. Unless it is said below, a deep level stays put while those edges move, so its depth changes by that edge's shift.", "With r²SCAN, VASP also relaxed the states that are stable or nearly so in a larger supercell, of 160 atoms whose images lie 13.9 Å apart, and corrected them likewise. That changed their energies by −0.06 eV at +2, +0.03 eV at +1, +0.02 eV at 0, −0.07 eV at −1 and −0.05 eV at −2. The results include those changes, while the structures and the relaxation that follows a capture are the first cell's. Any other charge takes the change of the nearest one that was repeated. Counting from the valence-band top, the first cell alone gave (+2/0) at 4.34 eV; (0/−2) at 5.22 eV.", "The level (+2/0) takes more than one electron at once (negative U), and there the charge +1 lies 0.26 eV higher. The level (0/−2) takes more than one electron at once, but there the charge −1 lies 0.07 eV higher, so near that a negative U isn't shown.", "At a charge of +2, it has 6 O at 2.08 to 2.19 Å and 1 Sc at 2.52 Å. At a charge of 0, it has 3 O at 2.03 Å and 3 Sc at 2.45 Å. At a charge of −2, it has 2 O at 1.93 to 1.96 Å, and one O atom has moved 0.8 Å away from it.", "At a charge of 0 the defect can capture a hole from the valence-band top, which frees 4.12 eV. The atoms then move, by 1.8 amu^½ Å in mass-weighted distance, and give 1.04 eV to phonons, so the emission peaks at 3.09 eV. Of that relaxation, 0.32 eV is the correction for the cell's size, mostly for the ions' polarisation beyond it. The motion and its forces are only those within the cell. By the forces that set off that motion, the phonons' mean energy is 67 meV, and so the Huang–Rhys factor is 16. That makes the band 0.62 eV wide at half its height in the cold, and 0.67 eV at 300 K. The two states' parabolas cross 2.3 eV up, which is the classical barrier to capture without light. Any error in HSE06's gap passes into these energies. This capture is at the level (+1/0), 4.12 eV above the valence-band top and 1.57 eV below the conduction-band bottom. That isn't among the levels above, since the state at a charge of +1 misses being stable by 0.26 eV where it comes nearest. In that state, with one unpaired electron and 31% of the atoms' spin on one Zn, it has 3 O at 2.01 Å. Stiff modes rule the phonons' mean energy, so the Huang–Rhys factor is a lower bound. The hole is taken from its band's edge, though by this method it first traps itself in this crystal, by 0.43 eV, which would lower the zero-phonon line by as much. In our tests of an earlier version of this method in GaN, emission peaks were 0.15 to 0.9 eV too low, or 4 to 26% of its gap.", "With the Fermi level less than 1.68 eV above the valence-band top its energy is below zero, so it would form until it had pushed the Fermi level back.", "The level (0/−2) lies inside r²SCAN's own conduction band, and would leave the gap if it moved with that edge to HSE06's. HSE06 often makes so wide a gap too narrow, by a few tenths of an eV or, in the widest, by over 2 eV, so levels may lie further from one edge or both than is given, and one just inside the true gap may be missed. The edges' error also passes into the formation energies of charged states, and of those with a shallow or localised carrier.", "The chemical potentials rest on energies at 0 K in r²SCAN, by our DFT code, of the elements, the host and any competing phases, each relaxed within its symmetry and searched for lower magnetic states in small cells. Those phases were picked from lists of known and predicted crystals by earlier calculations and learned potentials' estimates, so one may have been missed. Unmeasured cells that seem to be only the host with a little of the guest weren't counted."], "on HSE06": ["Our DFT code then relaxed the perfect cell and five of the defect's structures in HSE06, on the same lattice. The perfect cell's atoms moved by up to 0.01 Å, which gained 0.02 eV, and the defect's structures were given the same moves beforehand. The valence-band top and the gap of 5.71 eV are HSE06's by our DFT code for the crystal's own cell, whose atoms were relaxed likewise, but on a k-mesh and with its symmetry kept. That widened the gap by 0.02 eV.", "At each structure's end our DFT code searched for a lower electronic state, with the net spin free. The atoms were held in that search, so it can miss a state that is lower only once they have moved. For the states that count it found none more than 0.03 eV lower.", "With r²SCAN, VASP also relaxed the states that are stable or nearly so in a larger supercell, of 160 atoms whose images lie 13.9 Å apart, and corrected them likewise. That changed their energies by −0.06 eV at +2, +0.03 eV at +1, +0.02 eV at 0, −0.07 eV at −1 and −0.05 eV at −2. HSE06 wasn't run in that cell, and its energies at those charges are given the same changes. Any other charge takes the change of the nearest one that was repeated.", "As the Fermi level rises through the gap, the defect's charge goes from +2 to 0, then −2. (+2/0) lies 4.56 eV above the valence-band top and 1.15 eV below the conduction-band bottom. It takes more than one electron at once (negative U), and there the charge +1 lies 0.28 eV higher. (0/−2) lies 5.34 eV above the valence-band top and 0.38 eV below the conduction-band bottom. It takes more than one electron at once, but there the charge −1 lies 0.03 eV higher, so near that a negative U isn't shown.", "Counting from the valence-band top, the study from r²SCAN's energies, in HSE06's gap of 5.69 eV on r²SCAN's structure, has (+2/0) at 4.38 eV; (0/−2) at 5.19 eV.", "At a charge of +2, it has 6 O at 2.08 to 2.19 Å and 1 Sc at 2.53 Å. At a charge of 0, it has 3 O at 2.03 Å and 4 Sc at 2.47 Å. At a charge of −2, it has 2 O at 1.93 to 1.96 Å, and one O atom has moved 0.8 Å away from it.", "The defect's own relaxation in HSE06 gained 0.01 eV at +2, 0.02 eV at +1, 0.02 eV at 0, 0.02 eV at −1 and 0.02 eV at −2.", "The following capture's numbers are only for information, and aren't settled, since one of its two states isn't counted as stable. At a charge of 0 the defect can capture a hole from the valence-band top, which frees 4.28 eV. The atoms then move, by 1.8 amu^½ Å in mass-weighted distance, and give 1.08 eV to phonons, so the emission peaks at 3.20 eV. Of that relaxation, 0.33 eV is the correction for the cell's size, mostly for the ions' polarisation beyond it. The motion and its forces are only those within the cell. By the forces that set off that motion, the phonons' mean energy is 69 meV, and so the Huang–Rhys factor is 16. That makes the band 0.64 eV wide at half its height in the cold, and 0.69 eV at 300 K. The two states' parabolas cross 2.4 eV up, which is the classical barrier to capture without light. Any error in HSE06's gap passes into these energies. This capture is at the level (+1/0), 4.28 eV above the valence-band top and 1.43 eV below the conduction-band bottom. That isn't among the levels above, since the state at a charge of +1 misses being stable by 0.28 eV where it comes nearest. In that state, with one unpaired electron, it has 3 O at 2.01 Å.", "HSE06 often makes so wide a gap too narrow, by a few tenths of an eV or, in the widest, by over 2 eV, so levels may lie further from one edge or both than is given, and one just inside the true gap may be missed."], "on DD-RSH-CAM": ["Our DFT code then relaxed the perfect cell and five of the defect's structures in DD-RSH-CAM, on the same lattice. The perfect cell's atoms moved by up to 0.02 Å, which gained 0.06 eV, and the defect's structures were given the same moves beforehand. The valence-band top and the gap of 7.28 eV are DD-RSH-CAM's by our DFT code for the crystal's own cell, whose atoms were relaxed likewise, but on a k-mesh and with its symmetry kept. That widened the gap by 0.05 eV. DD-RSH-CAM's share of exact exchange falls from 100% at short range to 24% at long range, which is the inverse of the crystal's electronic permittivity, and is half way between at 0.3 Å.", "At each structure's end our DFT code searched for a lower electronic state, with the net spin free. The atoms were held in that search, so it can miss a state that is lower only once they have moved. For the states that count it found none more than 0.03 eV lower.", "With r²SCAN, VASP also relaxed the states that are stable or nearly so in a larger supercell, of 160 atoms whose images lie 13.9 Å apart, and corrected them likewise. That changed their energies by −0.06 eV at +2, +0.03 eV at +1, +0.02 eV at 0, −0.07 eV at −1 and −0.05 eV at −2. DD-RSH-CAM wasn't run in that cell, and its energies at those charges are given the same changes. Any other charge takes the change of the nearest one that was repeated.", "As the Fermi level rises through the gap, the defect's charge goes from +2 to 0, then −1, then −2. (+2/0) lies 5.59 eV above the valence-band top and 1.68 eV below the conduction-band bottom. It takes more than one electron at once (negative U), and there the charge +1 lies 0.27 eV higher. (0/−1) lies 6.31 eV above the valence-band top and 0.97 eV below the conduction-band bottom. (−1/−2) lies 6.36 eV above the valence-band top and 0.91 eV below the conduction-band bottom.", "Counting from the valence-band top, the study from r²SCAN's energies, in HSE06's gap of 5.7 eV, has (+2/0) at 4.38 eV; (0/−2) at 5.19 eV. That puts (+2/0) 1.31 eV and (0/−2) 0.51 eV below HSE06's conduction-band bottom.", "At a charge of +2, it has 6 O at 2.07 to 2.18 Å and 1 Sc at 2.52 Å. At a charge of 0, it has 3 O at 2.03 Å and 1 Sc at 2.46 Å. At a charge of −1, with one unpaired electron and 49% of the atoms' spin on one Zn and two Sc, it has 2 O at 1.91 to 1.95 Å, and one O atom has moved 0.8 Å away from it. At a charge of −2, it has 2 O at 1.93 to 1.96 Å, and one O atom has moved 0.8 Å away from it.", "The defect's own relaxation in DD-RSH-CAM gained 0.03 eV at +2, 0.03 eV at +1, 0.04 eV at 0, 0.05 eV at −1 and 0.05 eV at −2.", "The following capture's numbers are only for information, and aren't settled, since one of its two states isn't counted as stable. At a charge of 0 the defect can capture a hole from the valence-band top, which frees 5.32 eV. The atoms then move, by 1.9 amu^½ Å in mass-weighted distance, and give 1.17 eV to phonons, so the emission peaks at 4.15 eV. Of that relaxation, 0.35 eV is the correction for the cell's size, mostly for the ions' polarisation beyond it. The motion and its forces are only those within the cell. By the forces that set off that motion, the phonons' mean energy is 71 meV, and so the Huang–Rhys factor is 17. That makes the band 0.68 eV wide at half its height in the cold, and 0.72 eV at 300 K. The two states' parabolas cross 3.7 eV up, which is the classical barrier to capture without light. Any error in DD-RSH-CAM's gap passes into these energies. This capture is at the level (+1/0), 5.32 eV above the valence-band top and 1.96 eV below the conduction-band bottom. That isn't among the levels above, since the state at a charge of +1 misses being stable by 0.27 eV where it comes nearest. In that state, with one unpaired electron and 31% of the atoms' spin on one Zn, it has 3 O at 2.01 Å.", "The charge −1 is stable by only 0.03 eV, which is within this method's error, so it may not be stable at all. In our tests on oxides of Zn, Cd or main-group metals, DD-RSH-CAM's gap was usually wider than the measured one, in nine of them by 0.7 eV on average. So this gap may be too wide, and levels may lie nearer one edge or both than is given."]}, "run_times": ["HSE06 single point, with a search for lower states, in our DFT code, 2 runs (80 to 81 atoms): 520 to 736 s each on 8 vCPUs (AMD EPYC).", "HSE06 relaxation, with a search for lower states, in our DFT code, 6 runs (80 to 81 atoms): 392 to 2,360 s each on 8 vCPUs (AMD EPYC, Intel Xeon).", "HSE06 band edges of the host in our DFT code (40 atoms): 44 s on 16 vCPUs (AMD EPYC).", "HSE06 relaxation of the host's own cell in our DFT code (40 atoms): 368 s on 8 vCPUs (Intel Xeon).", "HSE06 band edges of the host in our DFT code (40 atoms): 79 s on 8 vCPUs (AMD EPYC).", "DD-RSH-CAM single point, with a search for lower states, in our DFT code, 2 runs (80 to 81 atoms): 839 to 1,629 s each on 8 vCPUs (AMD EPYC, Intel Xeon).", "DD-RSH-CAM relaxation, with a search for lower states, in our DFT code, 6 runs (80 to 81 atoms): 539 to 4,830 s each on 8 vCPUs (AMD EPYC, Intel Xeon).", "DD-RSH-CAM band edges of the host in our DFT code, 2 runs (40 atoms): 67 to 193 s each on 16 vCPUs (AMD EPYC, Intel Xeon).", "DD-RSH-CAM relaxation of the host's own cell in our DFT code (40 atoms): 847 s on 8 vCPUs (Intel Xeon).", "HSE06 single point of a reference in our DFT code (2 atoms): 28 s on 8 vCPUs (AMD EPYC).", "r²SCAN single point, with a search for lower states, in our DFT code, 4 runs (80 to 81 atoms): 65 to 129 s each on 8 vCPUs (AMD EPYC, Intel Xeon).", "r²SCAN single point of a reference in our DFT code (2 atoms): 6 s on 8 vCPUs (AMD EPYC).", "G₀W₀ of the host in our DFT code (40 atoms): 17 s on 16 vCPUs (AMD EPYC).", "G₀W₀ of a doped supercell in our DFT code, 3 runs (81 atoms): 78 to 84 s each on 16 vCPUs (AMD EPYC)."]}